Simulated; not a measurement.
{"property": "formation energy and charge levels of a defect in a 2D semiconductor or insulator", "host": "monolayer phosphorene (black phosphorus)", "formula": "P", "defect": "an adatom of W", "symbol": "W_ad", "series": ["Adatoms on monolayer phosphorene, with what is put in changing", "Monolayers with W as an adatom, with the host changing"], "method": "Plane-wave PAW DFT in our DFT code, on a free-standing monolayer that repeats only in its plane, with no symmetry and no vibrations. r²SCAN+rVV10 made 119 rough relaxations in a cell of 48 sites at one k-point, from different sites, remade bonds, random moves and net spins, and from the lowest neutral shapes among 120 relaxations in a learned potential. The search had no starts from the learned potential PET-MAD. In 3,051 other cases its starts gave a neutral form over 0.1 eV (4% of a typical gap) below the other first starts' in 1.0%, and such a form of another defect in 2.4%. That test covered only neutral states. r²SCAN+rVV10 relaxed the lowest few at each charge in the main cell of 144 sites at Γ, and HSE06, which has no dispersion here, relaxed the lowest few of those, and each charge's shape at the next. r²SCAN+rVV10 also tried HSE06's lowest. rev-vdW-DF2 relaxed only r²SCAN+rVV10's lowest, or failing that HSE06's. Each of these three functionals has its own lattice, which is held. Forces were brought under 0.025 eV/Å. The charges from −2 to +2 were tried. The screened hybrid is a single point on HSE06's structure. It is r²SCAN with a share of exact exchange that follows the sheet's calculated screening, from 7% at short range to 100% at long range. Spin–orbit coupling is only in the values that name it, which are single points with any moment along the normal. Each listed charge's lowest state in the main cell was tested by our DFT code's search for lower electronic states. A charged cell is corrected to a lone defect by our own form of the dielectric-slab correction (after Komsa and others, Phys. Rev. X 4, 031044), with r²SCAN+rVV10's static polarisabilities and the far atoms' potentials.", "lab_check_and_known_error": "This kind missed its lab check for levels, sites and ionisation energies, and passed it for the type of doping. The levels were measured by tunnelling in Mo and W dichalcogenides on substrates, while these sheets are free, and are themselves uncertain by 0.1 to 0.35 eV. With spin–orbit shifts added, HSE06's one-electron levels missed 21 measured depths by 0.30 eV on average (14% of the gap, against a mark of 10%), mostly by being shallower, and ordered 87% of clearly different pairs rightly. Its charge transition levels missed 12 by 0.29 eV (15%), the screened hybrid's by 0.27 (14%), and both ordered only 55% rightly. HSE06 had the measured type of doping in 24 of 26 cases, and the site, shape or spin in 10 of 14, some of them measured on thicker crystals, and two hosts' ionisation energies missed by 3% on average. Before doubtful measurements were set aside those were 25 of 29, 10 of 15 and, for three hosts, 6%. No formation energy was checked against a measurement. In r²SCAN+rVV10, and mostly in Mo and W dichalcogenides, a cell about twice as large moved formation energies and levels by 0.02 eV on average (under 1% of the mean energy or gap), though a shallow carrier's can move by 0.2. In that functional VASP repeated 49 formation energies to 0.02 eV on average (0.7% of their mean size), and 99 levels to under 0.01 eV (0.3% of the gap). In 59 cases from across this kind, a search with three times the starts found an HSE06 state that was over 0.1 eV lower (4% of a typical gap) at 10 of 195 charges, by up to 0.85 eV, though at none in a Mo or W dichalcogenide.", "definitions": "A defect counts as named while its guests stay near their sites and no other atom leaves its own by most of a bond. Other defects of the same atoms, such as swaps, weren't searched in full. Charge transition levels are thermodynamic, between the lowest shapes and spins found at each charge, and include the weakly screened energy of charging a sheet in vacuum. Of the band gaps, only the screened hybrid's and G₀W₀'s have that energy too, so a level just beyond another method's edge (a negative depth) can be inside a free sheet's gap. The screened hybrid's depths can be a few tenths of an eV too large, as its gap is mostly wider than G₀W₀'s and lacks spin–orbit coupling. A substrate or a dielectric would narrow the gap, and make donors and acceptors shallower. A carrier spreads over the cell if its mean weight on the outer half of the atoms is over 60% of that on all. A charge that is only such a carrier isn't counted, and a method that doesn't hold a charge has no value for its levels. A defect that is positive at mid-gap acts as a donor, and one that is negative as an acceptor, while a neutral one may still be a deep trap. There two charges are given where a level lies within 0.1 eV, and a neutral defect's spread carrier counts as given up. The screening length is 2π times the in-plane polarisability. One-electron levels are Kohn–Sham eigenvalues above that method's valence band, aligned by the far atoms with no charge correction. They're among the ten bands on either side of the last filled one, less those that spread over the cell. Without spin or spin–orbit coupling each holds two electrons. HSE06's solid reservoirs have r²SCAN+rVV10's cells, which are scaled to its own minimum unless they hold layers, chains or molecules. In a limit that is rich in one of the host's elements, the monolayer sets the other's, and no further compound is considered. A method in which the monolayer is unstable against its elements has no such limits. Heights count from the bent sheet, and nearest atoms are in Å from the defect's middle, with z along the normal. Moments are Hirshfeld's. A small v is a vacancy.", "notes": ["In HSE06 and r²SCAN+rVV10 neutral W_ad is metastable, since the same atoms are lower as another defect, which is described at the end. No barrier between them was calculated, and no other neutral value is of that form.", "W_ad(+1) bends or strains the whole cell, so its energy depends on the cell's size.", "W_ad(-1) bends or strains the whole cell, so its energy depends on the cell's size.", "At the charge +2, HSE06 didn't hold a further hole at the defect.", "In HSE06 the level to the charge -2 lies well inside the conduction band, and isn't listed."], "host_values": {"lattice_constants_Å": {"HSE06": [3.284, 4.583], "r²SCAN+rVV10": [3.288, 4.587], "rev-vdW-DF2": [3.309, 4.541]}, "bonds_in_HSE06_Å": {"P–P": [2.2, 2.23]}, "band_gap_eV": {"HSE06": 1.6, "screened hybrid": 2.15, "r²SCAN+rVV10": 1.03, "rev-vdW-DF2": 0.78, "r²SCAN+rVV10 with spin–orbit coupling": 1.03, "G₀W₀ from r²SCAN, on HSE06's structure": 2.18}, "valence_band_from_the_vacuum_eV": {"HSE06": -5.46, "screened hybrid": -5.76, "r²SCAN+rVV10": -5.2, "rev-vdW-DF2": -5.16, "r²SCAN+rVV10 with spin–orbit coupling": -5.2}, "static_screening_length_in_r²SCAN+rVV10_Å": 32.4}, "formation_energy_when_neutral_eV": {"caution": "Some of these results are doubtful; see the notes after them.", "from bcc W": {"HSE06": 3.21, "r²SCAN+rVV10": 3.2, "rev-vdW-DF2": 2.91}, "notes_on_the_results": {"caution": ["In HSE06 the neutral adatom has moved one of the sheet's atoms 2.1 Å off its site, so this isn't a plain adatom's value. At the charge 0 the same atoms were 0.4 eV lower as another defect, in HSE06, which isn't counted."]}}, "energy_released_as_the_free_neutral_atom_joins_the_sheet_eV": {"HSE06": 4.45, "r²SCAN+rVV10": 5.15, "rev-vdW-DF2": 5.83}, "charge_with_the_Fermi_level_at_mid_gap": {"HSE06": "0", "screened hybrid": "0", "r²SCAN+rVV10": "0", "rev-vdW-DF2": "0"}, "charges_stable_within_the_gap": {"HSE06": [1, 0], "screened hybrid": [1, 0, -1]}, "charge_transition_levels": [{"transition": "(+1/0)", "caution": "Some of these results are doubtful; see the notes after them.", "from_the_vacuum_eV": {"HSE06": -5.24, "screened hybrid": -5.25, "r²SCAN+rVV10": -5.22, "rev-vdW-DF2": -5.3, "r²SCAN+rVV10 with spin–orbit coupling": -5.23}, "above_the_valence_band_eV": {"HSE06": 0.22, "screened hybrid": 0.51, "r²SCAN+rVV10": -0.03, "rev-vdW-DF2": -0.15, "r²SCAN+rVV10 with spin–orbit coupling": -0.03}, "below_the_conduction_band_eV": {"HSE06": 1.38, "screened hybrid": 1.64, "r²SCAN+rVV10": 1.06, "rev-vdW-DF2": 0.93, "r²SCAN+rVV10 with spin–orbit coupling": 1.06}, "notes_on_the_results": {"caution": ["In HSE06 the neutral adatom has moved one of the sheet's atoms 2.1 Å off its site, so this isn't a plain adatom's value. At the charge +1 the same atoms were 2.3 eV lower as another defect, in r²SCAN+rVV10's rough search, which isn't counted. At the charge 0 the same atoms were 0.4 eV lower as another defect, in HSE06, which isn't counted."]}}, {"transition": "(0/-1)", "caution": "Some of these results are doubtful; see the notes after them.", "from_the_vacuum_eV": {"HSE06": -3.83, "screened hybrid": -3.88, "r²SCAN+rVV10": -3.57, "rev-vdW-DF2": -3.65, "r²SCAN+rVV10 with spin–orbit coupling": -3.57}, "above_the_valence_band_eV": {"HSE06": 1.63, "screened hybrid": 1.88, "r²SCAN+rVV10": 1.63, "rev-vdW-DF2": 1.51, "r²SCAN+rVV10 with spin–orbit coupling": 1.62}, "below_the_conduction_band_eV": {"HSE06": -0.04, "screened hybrid": 0.27, "r²SCAN+rVV10": -0.6, "rev-vdW-DF2": -0.73, "r²SCAN+rVV10 with spin–orbit coupling": -0.59}, "notes_on_the_results": {"caution": ["In HSE06 the neutral adatom has moved one of the sheet's atoms 2.1 Å off its site, so this isn't a plain adatom's value. At the charge 0 the same atoms were 0.4 eV lower as another defect, in HSE06, which isn't counted. At the charge -1 the same atoms were 0.6 eV lower as another defect, in r²SCAN+rVV10, which isn't counted."]}}], "agreement_of_the_methods": "HSE06, r²SCAN+rVV10 and rev-vdW-DF2 agree on the sign of the formation energy from the elements, and span 0.30 eV, or 9% of the largest. HSE06, screened hybrid, r²SCAN+rVV10 and rev-vdW-DF2 agree on its charge at mid-gap. From the vacuum, the 4 functionals' (+1/0) levels span 0.08 eV, or 5% of HSE06's gap. From the vacuum, the 4 functionals' (0/-1) levels span 0.31 eV, or 19% of HSE06's gap.", "states": [{"charge": 1, "method": "HSE06", "net_spin_μB": 1, "structure": "One P lies 1.87 Å outwards and 0.82 Å sideways from a site of P, with 1 P at 2.10 Å and 1 W at 2.31 Å. From it, that site's other neighbours are 2 P at 3.36 and 4.28 Å. One W lies 0.27 Å outwards and 0.77 Å sideways from a site of P, with 6 P at 2.31, 2.36, 2.43, 2.45, 2.65 and 2.67 Å. The sheet bends by 0.7 Å across the cell.", "largest_moments_μB": ["W 0.76", "P -0.08"], "Bader_charges_e": ["P -0.10", "W +1.06"], "one_electron_levels_in_the_gap_eV": {"HSE06": ["0.94: up, empty, 72% on P, 28% on W", "1.26: up, empty, 76% on P, 24% on W", "0.80: down, empty, 65% on P, 35% on W", "1.15: down, empty, 73% on P, 27% on W", "1.40: down, empty, 76% on P, 24% on W"], "r²SCAN+rVV10 with spin–orbit coupling": ["0.34: empty", "0.54: empty", "0.69: empty", "0.83: empty", "0.92: empty"]}, "charge_correction_eV": 0.6, "nearest_atoms": ["P 0.62 0.49 2.44", "W -0.62 -0.49 0.75", "P 1.49 0.75 0.55", "P -1.80 1.50 0.33", "P 0.06 -1.02 -1.53", "P -3.18 -0.14 0.17", "P -1.47 -2.98 0.34", "P -1.59 -2.46 -1.82", "P 3.37 -0.36 0.50"], "next_states_found": [{"higher_by_eV": {"HSE06": 1.24}, "net_spin_μB": 1, "structure": "One W lies 1.34 Å beyond the sheet's outer plane of atoms, in a hollow, with 4 P at 2.28, 2.32 (×2) and 2.93 Å. The sheet bends by 0.4 Å across the cell."}]}, {"charge": 0, "method": "HSE06", "net_spin_μB": 0, "structure": "One P lies 1.91 Å outwards and 0.83 Å sideways from a site of P, with 1 P at 2.11 Å and 1 W at 2.30 Å. From it, that site's other neighbours are 2 P at 3.38 and 4.25 Å. One W lies 0.31 Å outwards and 0.77 Å sideways from a site of P, with 6 P at 2.30, 2.34, 2.41, 2.43 and 2.65 (×2) Å. Around a taken site of P, P–P has closed from 3.50 to 2.98 Å. The sheet bends by 0.5 Å across the cell.", "Bader_charges_e": ["P -0.18", "W +0.97"], "one_electron_levels_in_the_gap_eV": {"HSE06": ["0.35: filled, 62% on P, 38% on W", "1.50: empty, 81% on P, 19% on W"], "r²SCAN+rVV10 with spin–orbit coupling": ["0.31 (×2): filled", "0.96 (×2): empty"]}, "nearest_atoms": ["P 0.62 0.48 2.61", "W -0.62 -0.48 0.94", "P 1.46 0.72 0.69", "P -1.77 1.50 0.45", "P 0.08 -0.98 -1.34", "P -1.45 -2.96 0.50", "P -3.19 -0.12 0.36", "P 3.35 -0.36 0.65", "P -1.57 -2.43 -1.66"], "next_states_found": [{"higher_by_eV": {"HSE06": 0.49}, "net_spin_μB": 2, "structure": "One P lies 1.28 Å outwards and 0.68 Å sideways from a site of P, with 1 W at 2.22 Å and 1 P at 2.23 Å. From it, that site's other neighbours are 2 P at 3.34 and 3.51 Å. One W lies 0.14 Å outwards and 1.31 Å sideways from a site of P, with 6 P at 2.22, 2.38, 2.43, 2.48 (×2) and 2.87 Å. The sheet bends by 0.3 Å across the cell."}]}, {"charge": -1, "method": "HSE06", "net_spin_μB": 1, "structure": "One P lies 2.05 Å outwards and 0.72 Å sideways from a site of P, with 1 P at 2.14 Å and 1 W at 2.32 Å. From it, that site's other neighbours are 2 P at 3.42 and 4.37 Å. One W lies 0.38 Å outwards and 0.80 Å sideways from a site of P, with 6 P at 2.32, 2.34, 2.42, 2.47, 2.51 and 2.61 Å. The sheet bends by 0.6 Å across the cell.", "largest_moments_μB": ["W 0.47", "P 0.10", "P 0.06"], "Bader_charges_e": ["P -0.27", "W +0.94"], "one_electron_levels_in_the_gap_eV": {"HSE06": ["0.63: up, filled, 59% on P, 41% on W", "1.04: up, filled, 77% on P, 23% on W", "0.92: down, filled, 67% on P, 33% on W"], "r²SCAN+rVV10 with spin–orbit coupling": ["0.13: filled", "0.17: filled", "0.52: filled", "0.64: filled", "0.72: filled"]}, "charge_correction_eV": 0.64, "nearest_atoms": ["P 0.61 0.44 2.67", "W -0.61 -0.44 0.90", "P 1.48 0.77 0.75", "P -1.67 1.58 0.39", "P 0.05 -0.94 -1.43", "P -2.99 -0.13 0.16", "P -1.41 -2.86 0.32", "P 3.37 -0.31 0.63"], "next_states_found": [{"higher_by_eV": {"HSE06": 0.36}, "net_spin_μB": 1, "structure": "One P lies 1.35 Å outwards and 0.65 Å sideways from a site of P, with 1 P at 2.23 Å and 1 W at 2.23 Å. From it, that site's other neighbours are 2 P at 3.32 and 3.47 Å. One W lies 0.25 Å outwards and 1.34 Å sideways from a site of P, with 6 P at 2.23, 2.37 (×2), 2.42, 2.47 and 2.83 Å. The sheet bends by 0.3 Å across the cell."}]}], "lowest_neutral_shapes_of_the_search": [{"method": "r²SCAN+rVV10, roughly, in the small cell", "above_the_lowest_eV": 0.0, "net_spin_μB": 2, "structure": "One P lies 1.26 Å outwards and 0.67 Å sideways from a site of P, with 1 P at 2.23 Å and 1 W at 2.23 Å. From it, that site's other neighbours are 2 P at 3.30 and 3.58 Å. One W lies 0.07 Å outwards and 1.30 Å sideways from a site of P, with 6 P at 2.23, 2.37, 2.45 (×3) and 2.82 Å. The sheet bends by 0.2 Å across the cell."}, {"method": "r²SCAN+rVV10, roughly, in the small cell", "above_the_lowest_eV": 0.98, "net_spin_μB": 0, "structure": "One W lies 1.12 Å beyond the sheet's outer plane of atoms, in a hollow, with 4 P at 2.21, 2.30 and 2.38 (×2) Å. Of the host's atoms, these have drawn apart: P–P from 2.21 to 3.07 Å. The sheet bends by 0.3 Å across the cell."}, {"method": "r²SCAN+rVV10, roughly, in the small cell", "above_the_lowest_eV": 1.05, "net_spin_μB": 0, "structure": "One P lies 1.02 Å outwards and 0.44 Å sideways from a site of P, with 1 W at 2.26 Å and 1 P at 2.38 Å. From it, that site's other neighbours are 2 P at 3.24 Å. One W lies 1.04 Å beyond the sheet's outer plane of atoms, in a hollow, with 4 P at 2.21 (×2), 2.26 and 2.68 Å. The sheet bends by 0.4 Å across the cell."}, {"method": "r²SCAN+rVV10, roughly, in the small cell", "above_the_lowest_eV": 2.17, "net_spin_μB": 6, "structure": "One W lies 1.36 Å beyond the sheet's outer plane of atoms, in a hollow, with 4 P at 2.42 (×2), 2.46 and 2.64 Å."}], "the_same_neutral_atoms_as_another_defect": {"lower_by_eV": {"HSE06": 0.37, "r²SCAN+rVV10": 0.25}, "method": "HSE06", "net_spin_μB": 2, "structure": "One P lies 0.99 Å outwards and 0.44 Å sideways from a site of P, with 2 P at 2.17 and 2.20 Å and 1 W at 2.40 Å. From it, that site's other neighbours are 1 P at 3.87 Å. One W lies 0.55 Å inwards and 1.36 Å sideways from a site of P, with 8 P at 2.34, 2.40, 2.43, 2.50, 2.56 (×2), 2.80 and 3.02 Å. Of the host's atoms, these have drawn apart: P–P from 2.20 to 3.25 Å. The sheet bends by 0.7 Å across the cell."}, "run_times": ["r²SCAN+rVV10 single point in our DFT code (48 atoms): 12 s on 4 vCPUs (AMD EPYC).", "r²SCAN+rVV10 rough relaxations of the search, up to eight in turn, in our DFT code, 21 runs (49 atoms): 74 to 1,900 s each on 4 vCPUs (AMD EPYC 9755).", "relaxations with a learned potential, and not DFT (49 atoms): 8 s on one shared H100.", "r²SCAN+rVV10 single point in our DFT code, 6 runs (144 to 145 atoms): 32 to 168 s each on 16 vCPUs (AMD EPYC, AMD EPYC 9755, Intel Xeon 6975P-C).", "r²SCAN+rVV10 relaxation in our DFT code, 15 runs (145 atoms): 195 to 1,069 s each on 16 vCPUs (AMD EPYC 9755, Intel Xeon 6975P-C).", "HSE06 single point in our DFT code (144 atoms): 13 s on one H200.", "HSE06 relaxation in our DFT code, 16 runs (145 atoms): 14 to 51 s each on one H100.", "r²SCAN+rVV10 search for a lower electronic state in our DFT code, 7 runs (145 atoms): 229 to 832 s each on 16 vCPUs (AMD EPYC 9755, Intel Xeon 6975P-C).", "HSE06 search for a lower electronic state in our DFT code, 7 runs (145 atoms): 27 to 63 s each on one H100.", "screened hybrid single point in our DFT code (144 atoms): 35 s on one H200.", "screened hybrid single point with a search for a lower electronic state in our DFT code, 4 runs (145 atoms): 46 to 120 s each on one H100.", "rev-vdW-DF2 single point in our DFT code (144 atoms): 20 s on 16 vCPUs (AMD EPYC).", "rev-vdW-DF2 relaxation with a search for a lower electronic state in our DFT code, 4 runs (145 atoms): 190 to 524 s each on 16 vCPUs (AMD EPYC 9755).", "r²SCAN+rVV10 spin–orbit single point in our DFT code (144 atoms): 10 s on one H100.", "r²SCAN+rVV10 spin–orbit single point with a search for a lower electronic state in our DFT code, 4 runs (145 atoms): 16 to 29 s each on one H100."]}